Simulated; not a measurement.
{"formula": "CaO", "space_group": "Fm-3m", "property": "the band gap in LAK, TASK, mTASK or HLE17, semilocal stand-ins for a hybrid", "method": {"name": "a meta-GGA made for gaps, starting from the crystal as relaxed in r²SCAN", "program": "VASP 6.6.1", "settings": {"functional": "LAK"}, "run_in": "LAK", "in_general": "Each meta-GGA is self-consistent on the ground state's structure and magnetic order, without spin–orbit coupling. In our tests against measured gaps, mean errors for s–p semiconductors and wide-gap insulators were: TASK +0.1 and −0.5 eV, mTASK +0.4 and +0.5, LAK −0.2 and −2.4, HLE17 −0.3 and −1.7, and r²SCAN −0.6 and −2.5. All were low for oxides with empty d shells, and TASK averaged −0.7 in oxides and fluorides. VASP gives the levels, and our own scripts find the band edges. Any check in GPAW calls Libxc through a wrapper of our own for LAK and HLE17, and makes some of its PAW files afresh."}, "values": {"band_gap_in_LAK_in_eV": 4.35, "excess_of_the_least_direct_gap_over_the_band_gap_in_LAK_in_eV": 0.37}, "structure": {"cell": {"a": 4.795}, "sites": [["Ca", "4a", 0, 0, 0], ["O", "4b", 0.5, 0.5, 0.5]], "relaxed_in": "r²SCAN", "starting_structure": "a measured one from the Crystallography Open Database"}, "notes_on_the_results": {"notes": ["Band gap in LAK, by VASP, on the structure that r²SCAN gave: 4.35 eV, indirect, from Γ to X. The least direct gap is 4.72 eV, at X.", "Band gap in r²SCAN itself, by our DFT code in the ground state: 4.20 eV, indirect, from Γ to X."]}, "run_times": {"this_calculation": ["VASP, LAK ground state and band-edge search (2 atoms, 7×7×7 k-mesh): 20 s on 16 vCPUs (AMD EPYC)."]}}